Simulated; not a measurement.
{"formula": "Zn2Ge2As3P", "space_group": "C2", "property": "point defect", "of": {"defect": "O on As's site", "site": ["As", "2a", 0, 0.7392, 0]}, "method": {"name": "r²SCAN supercell at one k-point, searched from several starting structures in PBEsol, corrected for its size, and set against HSE06's band edges", "program": "VASP 6.6.1, with our DFT code for the band edges and the permittivity, and pydefect 0.10.1 for the correction", "known_error": "Twenty donors' levels were 0.15 eV from measured ones on average, but the seven deeper than 0.1 eV were 0.4 off and the worst 1.4; formation energies were 0.5 eV off for Schottky and Frenkel pairs, nearly all in halides, and a like calculation of neutral oxygen vacancies was 0.8 eV off."}, "notes": ["Charges from +1 to −1 were calculated, in a supercell of 48 atoms whose images lie 10.5 Å apart. There, at one mean-value k-point, away from Γ, VASP relaxed nine defect structures with PBEsol, and then, with r²SCAN, the best at each charge that the defect held. A relaxation stops, often at its first step in the second functional, once it is predicted to gain under 4 meV more in the first or 8 meV in the second, and that gain is counted. One that runs out of steps may have up to 50 meV left. The size correction (after Kumagai and Oba) uses a static permittivity of 14.0 to 14.5 by axis. Of two sites it is on the one that is lowest at a charge of +1, by 0.06 eV in PBEsol. Its other charges were started only there, and on another site its levels may differ.", "O₂ is taken as no richer than at 1000 K and 1 bar, and all else is at 0 K.", "Only the nearest neighbours are listed, so longer bonds may be left out."], "values": {"host_band_gap_eV": 1.35, "stable_charges": [1, -1], "further_charges_may_be_stable": true, "transition_levels": [{"charges": "+1/-1", "above_valence_band_eV": 0.57, "below_conduction_band_eV": 0.78}], "formation_energy_with_fermi_level_at_valence_band_top_eV": {"+1": 1.65, "0": 2.28, "-1": 2.78}, "formation_energy_with_fermi_level_in_mid_gap_eV": 2.11, "growth_for_these_energies": {"favours_the_defect": "most", "chemical_potentials_from_elements_at_0_K_eV": {"O": -3.29, "As": -0.4}, "in_equilibrium_with": ["elemental Ge", "solid ZnGeAs₂ from the Materials Project", "solid Zn₃P₂ from the Materials Project", "solid Zn₃(PO₄)₂ from the Materials Project"]}, "capture_of_a_carrier": {"charge_before": 1, "captures": "electron", "zero_phonon_line_eV": 0.72, "relaxation_energy_eV": 0.66, "mean_phonon_energy_meV": 10, "huang_rhys_factor": 67.2, "classical_barrier_to_nonradiative_capture_eV": 0.0, "emission_peak_if_radiative_eV": null, "emission_width_at_300_K_eV": null}}, "structure": {"cell": {"a": 12.393, "b": 5.625, "c": 5.605, "beta": 116.63}, "sites": [["Zn", "4c", 0.1208, 0, 0.8612], ["Ge", "4c", 0.1236, 0.4862, 0.3786], ["As", "2a", 0, 0.7392, 0], ["As", "4c", 0.2499, 0.2404, 0.2488], ["P", "2b", 0, 0.2484, 0.5]], "relaxed_in": "r²SCAN", "starting_structure": "a calculated one from the Open Quantum Materials Database"}, "ground_state": {"method": "r²SCAN", "program": "our DFT code", "energy_above_hull_meV_per_atom": 3, "magnetic_order": "none"}, "notes_on_the_results": {"notes": ["Aligned by the mean electrostatic potential, HSE06's valence-band top lies 0.21 eV below r²SCAN's, and its conduction-band bottom 0.23 eV above r²SCAN's, whose gap is 0.92 eV with the supercell's settings. Unless it is said below, a deep level stays put while those edges move, so its depth changes by that edge's shift.", "The level (+1/−1) takes more than one electron at once, but there the charge 0 lies 0.06 eV higher, so near that a negative U isn't shown.", "At a charge of +1, it has 2 Ge at 1.88 Å, where As had 2 Ge at 2.44 Å and 2 Zn at 2.46 Å, and lies 0.7 Å off the site. At a charge of −1, it has 1 Ge at 1.84 Å and 2 Zn at 2.03 to 2.09 Å, where As had 2 Ge at 2.44 Å and 2 Zn at 2.46 Å, and lies 0.8 Å off the site.", "These energies put the crystal 3 meV per atom above its competing phases of other formulas, which is within the functional's error, so it is taken as level with them, which narrows the chemical potentials' range or fixes them.", "At a charge of +1 the defect can capture an electron from the conduction-band bottom, which frees 0.72 eV. The atoms then move, by 10.9 amu^½ Å in mass-weighted distance, and give 0.66 eV to phonons, so the emission peaks at 0.06 eV. By the forces that set off that motion, the phonons' mean energy is 10 meV, and so the Huang–Rhys factor is 67. That makes the band 0.19 eV wide at half its height in the cold, and 0.44 eV at 300 K. The two states' parabolas cross 0.00 eV up, which is the classical barrier to capture without light. Any error in HSE06's gap passes into these energies. This capture is at the level (+1/0), 0.63 eV above the valence-band top and 0.72 eV below the conduction-band bottom. That isn't among the levels above, since the state at a charge of 0 misses being stable by 0.06 eV where it comes nearest. In that state, with one unpaired electron and 41% of the atoms' spin on one Ge, it has 1 Ge at 1.87 Å and 2 Zn at 2.06 to 2.11 Å, where As had 2 Ge at 2.44 Å and 2 Zn at 2.46 Å, and lies 0.6 Å off the site. Stiff modes rule the phonons' mean energy, so the Huang–Rhys factor is a lower bound. By these energies so much of what the capture frees goes to phonons that it would hardly give light, so its peak and width are only for information. In our tests in GaN, this method's emission peaks were 0.15 to 0.9 eV too low.", "The remaining notes are on the crystal's structure and ground state.", "At its size, the gap in r²SCAN is typically 20 to 40% too narrow, by our tests, and can be under half the real one."]}, "run_times": {"this_property": ["Our DFT code, r²SCAN single point (8 atoms, 48 k-points): 7 s on 4 vCPUs (AMD EPYC).", "Our DFT code, HSE06 single point with band energies (8 atoms, 5×5×5 k-mesh, bands at 3 k-points): 2.2 min on 16 vCPUs (AMD EPYC).", "Our DFT code, r²SCAN single point with band energies (8 atoms, 5×5×5 k-mesh, bands at 4 k-points): 10 s on 4 vCPUs (AMD EPYC).", "Our DFT code, r²SCAN DFPT Γ-point phonons, permittivity and Born charges with their ground state (8 atoms, 128 k-points, 432-point k-mesh for the density and further k-points of its own for the field's response): 2.5 min on 16 vCPUs (AMD EPYC).", "pydefect, finite-size charge corrections, 9 runs: 2 to 3 s each on 4 vCPUs, summing to 21 s.", "Its runs, timed or not, include those on the perfect crystal, and any on an element, but not those behind its hull of competing phases."]}}